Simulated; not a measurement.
{"formula": "SrZnCoF6", "space_group": "P-31c", "property": "orbital make-up of the electronic states", "method": {"name": "r²SCAN+U (U = 2.3 eV on Co), with Löwdin's projections of the states", "program": "our DFT code", "known_error": "In our tests on eleven compounds of Cr to Ni, VASP's U, which acts on other orbitals than our DFT code's, gave the d states 1 to 9 points more of the valence edge, in one made the lowest empty state another band's, and moved the d states' centre up by up to 0.4 eV and the anion's p down by up to 0.6 in the five where those were compared, while another choice of orbitals often changes a share by 10 to 60% of itself."}, "notes": ["Our DFT code projects the states on free atoms' orbitals, made orthogonal by Löwdin's method, and our own script averages over energy, so counts and shares are approximate.", "A shell's centre is the mean energy of the middle 80% of its filled states, over all its element's atoms, and its marks are the means around their 10% and 90% points. Its count includes its share of the bonds, so a formally empty shell has one too.", "What a shell has below the lowest energy that is counted, as in the 2s bands of N, O and F, is left out, so its count can be short.", "In our tests against measurement (in arXiv:1505.05245 and arXiv:2007.11150), r²SCAN put the d states of Zn and Cd 1.6 to 3.2 eV too high.", "Energies are from the valence-band top, and states are counted down to −12 eV, or −17 for Zn 3d. A shell may have gaps between its marks, so its centre is a mean and needn't be a level. Weight in a distant band can pull a mark far out, and the centre too.", "The U lowers the filled states of the shell that it acts on and raises the empty ones, so these figures depend on its size.", "The shares of the highest filled and the lowest empty state are means over any states that are degenerate with them. Those within 0.3 eV can differ, since a flatter band nearby can outweigh that state.", "The rest of the states lies in shells that aren't named, such as most elements' outer s, or in no orbital, as between the atoms. Most metals' empty p shells aren't projected on, so their neighbours' counts and shares take in part of that weight.", "The empty d shell of Sr is projected on for the shares, and not for the counts.", "The d shell of Sr is wide enough to take in part of the neighbours' states, so its weight in the filled states can be too high.", "The remaining notes are on the crystal's structure and ground state.", "In our tests on five chlorides and bromides, the gap in r²SCAN with a U was up to 1.5 eV too narrow. We have tested no fluoride, whose gap may be several eV too narrow.", "r²SCAN+U can choose the wrong magnetic order, or give one to a crystal that really has none."], "caution": "The crystal's structure or ground state is in some doubt; see the notes after the results.", "values": {"filled_shells": {"Zn 3d": {"electrons_per_atom": 10.0, "centre_eV": -4.04, "lower_mark_eV": -5.5, "upper_mark_eV": -1.9}, "Co 3d": {"electrons_per_atom": 7.1, "centre_eV": -2.05, "lower_mark_eV": -5.3, "upper_mark_eV": 0.0}, "F 2p": {"electrons_per_atom": 5.8, "centre_eV": -3.81, "lower_mark_eV": -5.5, "upper_mark_eV": -2.1}}, "shares_within_0.3_eV_of_the_valence_band_top_percent": {"Co 3d": 87, "F 2p": 12, "the rest": 1}, "shares_within_0.3_eV_of_the_conduction_band_bottom_percent": {"Co 3d": 96, "F 2p": 3, "the rest": 2}, "shares_of_the_highest_filled_state_percent": {"Co 3d": 85, "F 2p": 15}, "shares_of_the_lowest_empty_state_percent": {"Co 3d": 77, "F 2p": 1, "the rest": 22}, "other_spins_edge_below_the_valence_band_top_eV": 0.83, "other_spins_edge_above_the_conduction_band_bottom_eV": 0.19, "top_and_bottom_have_opposite_spins": false}, "structure": {"cell": {"a": 5.343, "c": 10.37}, "sites": [["Sr", "2b", 0, 0, 0], ["Zn", "2c", "1/3", "2/3", 0.25], ["Co", "2d", "2/3", "1/3", 0.25], ["F", "12i", -0.0018, 0.3602, 0.6434]], "relaxed_in": "r²SCAN+U (U = 2.3 eV on Co)", "starting_structure": "a calculated one from the Alexandria database"}, "ground_state": {"method": "r²SCAN+U", "program": "our DFT code", "energy_above_hull_meV_per_atom": 21, "magnetic_order": "ferromagnetic", "kind_of_order_is_decided_in_this_method": false}, "notes_on_the_results": {"notes": ["The remaining notes are on the crystal's structure and ground state.", "The magnetic order is undecided, since the lowest states are too close to rank with confidence.", "The electrons with a U may settle in several states, and this is the lowest that a search found in this cell."]}, "run_times": {"this_property": ["Our DFT code, r²SCAN+U single point with density of states, 2 runs (18 atoms, 108 k-points, 864-point k-mesh for the density of states, spin-polarised): 32 to 40 s each on 16 vCPUs (AMD EPYC).", "Of these, the runs added for the analysis of the shells (methods run: r²SCAN+U) used 8.5 vCPU-minutes.", "Of these, the runs added for the analysis of the band edges (methods run: r²SCAN+U) used 11 vCPU-minutes.", "A calculation may also rest on runs that weren't added for it."]}}